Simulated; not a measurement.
{"formula": "RbSc(SeO3)2", "space_group": "P6_3mc", "property": "an insulator's quasiparticle gap, as photoemission measures it", "method": {"name": "a repeat of G₀W₀, starting from the crystal as relaxed in r²SCAN", "program": "VASP 6.6.1", "settings": {"start": "r²SCAN"}, "as_run": ["G₀W₀ was repeated only on a coarser k-mesh and with the smaller bases, with no estimate of the repeat's own error. The corrections for finer meshes and for the largest basis are our DFT code's in both results, and are unchecked."], "by_quantity": ["band gap, least direct gap: G₀W₀ from r²SCAN"], "the_first_calculation_in_general": "One step of many-body perturbation theory corrects a starting functional's band edges for screened exchange and correlation. Excitons, phonons and spin–orbit coupling, which usually lower absorption edges, are left out. Started from r²SCAN it averaged 0.1 eV above 24 simple solids' measured gaps, and started from HSE06 0.3, scattering by 0.2. From r²SCAN, shallow filled d levels left gaps too narrow, by 1.4 eV in CuCl and 0.5 in ZnO, probably partly because our basis is incomplete. Our DFT code calculates the quasiparticle levels. Our own scripts extrapolate them in plane waves and k-points, interpolate the corrections onto the crystal's denser bands, and for heavy atoms may estimate spin–orbit coupling from its effect in r²SCAN."}, "caution": "Some of these results are doubtful; see the notes after them.", "values": {"band_gap_by_G₀W₀_from_r²SCAN_in_eV": 7.3, "least_direct_gap_by_G₀W₀_from_r²SCAN_in_eV": 7.33, "excess_of_the_least_direct_gap_over_the_band_gap_by_G₀W₀_from_r²SCAN_in_eV": 0.03}, "structure": {"cell": {"a": 5.622, "c": 12.263}, "sites": [["Rb", "2b", "1/3", "2/3", 0], ["Sc", "2b", "1/3", "2/3", 0.3092], ["Se", "2a", 0, 0, 0.3441], ["Se", "2b", "1/3", "2/3", 0.6527], ["O", "6c", 0.1559, 0.8441, 0.4084], ["O", "6c", 0.4904, 0.5096, 0.7119]], "relaxed_in": "r²SCAN", "starting_structure": "a measured one from the Crystallography Open Database"}, "notes_on_the_results": {"notes": ["VASP repeated G₀W₀ from r²SCAN on the ground state's structure, with its own PAW files, on 4 k-points. A band edge lies off that mesh, so the two codes are taken to differ there as they do on it. VASP also repeated the runs that extrapolate the basis, up to a cutoff of 165 eV in the screening, on a coarse mesh. The corrections for finer meshes and higher cutoffs are our DFT code's.", "Band gap by G₀W₀: 7.30 eV with VASP's runs in place of those of our DFT code, against 7.34 from our DFT code alone. The least direct gap is 7.33 eV, against 7.38.", "G₀W₀ was repeated only on a coarser k-mesh and with the smaller bases, with no estimate of the repeat's own error. The corrections for finer meshes and for the largest basis are our DFT code's in both results, and are unchecked."]}, "run_times": {"this_calculation": ["VASP, G₀W₀@r²SCAN quasiparticle energies with their ground state, 2 runs (20 atoms, 4 k-points): 8.2 min (864 bands, 100 eV screening cutoff) and 8.7 min (928 bands, 105 eV screening cutoff) on 16 vCPUs (Intel Xeon).", "VASP, G₀W₀@r²SCAN quasiparticle energies with their ground state (20 atoms, 4 k-points, 1,740 bands, 165 eV screening cutoff): 36 min on 60 vCPUs (AMD EPYC).", "Together these used 40 vCPU-hours."]}}